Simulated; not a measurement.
{"formula": "La6Ni2N", "space_group": "P2_1/c", "property": "relaxed structure and formation energy", "method": {"name": "r²SCAN", "program": "dft", "known_error": "On alloys and other crystals with few anions or none in our tests, it missed measured formation enthalpies by 0.05 eV per atom and volumes by 1.5% on average. Its competing phases and elements may have used any of our builds. Put on one zero, their energies agreed within 0.13 meV per atom in nine of ten, but about one magnetic run in fifty ended in another state."}, "notes": ["A learned potential took the relaxation's first steps, and DFT finished it. No distortion of lower symmetry was looked for, except any that an order of spins or orbitals brings, so the crystal may be unstable against one.", "The hull is built from a list of measured and predicted phases of these elements, in the same method. Most of those were relaxed by a learned potential and then loosely by DFT, which in a few left the potential's cell as it was.", "In our tests the cohesive energies of 22 transition metals missed by 0.4 eV per atom on average, and a compound carries its elements' errors in proportion.", "The states at the Fermi level are averaged over about 0.1 eV.", "A label such as La1 counts that element's sites, in the structure's order.", "The formation energy is relative to double hcp La, ferromagnetic fcc Ni and N₂ molecules.", "Our list of phases has no other structure of this formula, so none was compared."], "caution": "Some of these results are doubtful; see the notes after them.", "structure": {"cell": {"a": 6.724, "b": 7.109, "c": 12.195, "beta": 123.36}, "sites": [["La", "4e", 0.1034, 0.1814, 0.434], ["La", "4e", 0.251, 0.6662, 0.4351], ["La", "4e", 0.363, 0.0508, 0.2362], ["Ni", "4e", 0.2103, 0.1036, 0.7584], ["N", "2a", 0, 0, 0]], "relaxed_in": "r²SCAN", "before_relaxation": {"source": "a calculated one from the Alexandria database", "space_group": "P2_1/c", "cell": {"a": 6.627, "b": 7.193, "c": 12.093, "beta": 122.56}, "sites": [["La", "4e", 0.1062, 0.1878, 0.4358], ["La", "4e", 0.252, 0.667, 0.4335], ["La", "4e", 0.3683, 0.043, 0.2353], ["Ni", "4e", 0.1919, 0.1065, 0.7487], ["N", "2a", 0, 0, 0]]}}, "values": {"formation_energy_eV_per_atom": -0.48, "energy_above_hull_meV_per_atom": 15, "cohesive_energy_eV_per_atom": 4.67, "band_gap_eV": 0.0, "states_at_fermi_level_per_eV_per_atom": 0.8, "unenhanced_sommerfeld_coefficient_mJ_per_K2_per_mol_of_atoms": 1.88, "density_g_per_cm3": 6.58, "volume_Å3_per_atom": 27.05, "magnetic_order": "ferromagnetic", "kind_of_order_is_decided_in_this_method": false, "net_moment_μB_per_formula_unit": 0.29, "dimensions_of_bonding": 3, "is_polar": false, "nearest_neighbours_Å": {"La–N": 2.52, "La–Ni": 2.73}, "neighbours": {"La1": "1 N at 2.62 Å, 2 Ni at 2.94 and 3.02 Å and 10 La at 3.58 to 3.99 Å [1 more Ni at 3.65 Å]", "La2": "1 N at 2.52 Å, 3 Ni (1 at 2.78, 1 at 3.13 and 1 at 3.52 Å) and 10 La at 3.55 to 3.99 Å", "La3": "1 N at 2.58 Å, 2 Ni at 2.73 and 3.04 Å and 10 La at 3.55 to 3.99 Å", "Ni": "7 La (6 at 2.73 to 3.13 and 1 at 3.52 Å)", "N": "6 La (2 at 2.52, 2 at 2.58 and 2 at 2.62 Å) [NLa₆ octahedron]"}, "lowest_mixture_of_other_formulas": [{"formula": "La7Ni3", "space_group": "P6_3mc", "share_of_atoms": 0.741, "formation_energy_eV_per_atom": -0.2, "structure_is_from": "the Materials Project"}, {"formula": "La4N3", "space_group": "R-3m", "share_of_atoms": 0.259, "formation_energy_eV_per_atom": -1.336, "structure_is_from": "OQMD"}], "energy_above_that_mixture_meV_per_atom": 15}, "notes_on_the_results": {"notes": ["The magnetic order is undecided, since the lowest states are too close to rank with confidence. DFT often gives a metal weak moments that the real one lacks, so this one's may not be real."]}, "run_times": {"relaxation_and_ground_state": ["The learned potential PET-OMat, first guess at the structure, which DFT may not use (18 atoms): 9 s on 4 vCPUs (AMD EPYC).", "r²SCAN single point (18 atoms, 24 k-points, spin-polarised): 65 s on 4 vCPUs (AMD EPYC).", "r²SCAN single point, 12 runs (18 atoms): from 11 s (72 k-points, light settings) to 10 min (200 k-points, spin-polarised) on 16 vCPUs, summing to 25 min.", "r²SCAN relaxation, 2 runs (18 atoms, 90 k-points, spin-polarised): 76 s (2 steps) and 4.8 min (10 steps) on 16 vCPUs (AMD EPYC).", "r²SCAN single point with band energies (18 atoms, 200 k-points, bands at 160 k-points, spin-polarised): 4.0 min on 16 vCPUs (AMD EPYC).", "Together these used 9.4 vCPU-hours."]}}